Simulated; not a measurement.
{"step": "CHNH* → HCN* + H*", "face": "MnP-type RhSi(011)", "about": "Part of a network of reactions for the thermal atomic layer deposition of RhSi on itself. The slab was cut from the crystal at rev-vdW-DF2's lattice (a = 5.570, b = 3.107, c = 6.393 Å), and is 7.0 Å thick, with its lowest 50% of atoms held and Si outermost. In rev-vdW-DF2 it had the lowest surface energy of 38 endings of 9 low-index faces that aren't polar, each in its smallest cell, at chemical potentials midway between those of the film's equilibria with its two neighbouring solids. In rev-vdW-DF2's tests of this slab with Cl, CO and an adatom, a finer k-mesh than the energies' moved an energy of adsorption by up to 0.02 eV (1.2%), and more held layers by 0.05 eV (3.8%), where the percentages are of those energies' mean size. The film is taken to be this form of the crystal, though it may grow in another, or be amorphous.", "method": "Plane-wave PAW DFT in our DFT code. rev-vdW-DF2 made the structures and vibrations, from starts that learned potentials proposed, and r²SCAN+rVV10, optB88-vdW and RPBE are single points on those structures. optB88-vdW is close kin to rev-vdW-DF2, so their agreement shows little, and RPBE has no dispersion, so it binds large fragments too weakly. A star marks what is adsorbed. Each fragment is alone in its cell on a clean face, where a film that grows is crowded and rough. Energies are electronic, with no zero-point energy unless they say so. The slab is Rh48Si48, with its lowest 48 atoms held, in a cell of 1.58 nm² by 22.5 Å, with a dipole correction. Its k-mesh is 2×2 shifted for structures and 2×2 shifted for energies, which are extrapolated from a Gaussian smearing of 0.2 eV. Each energy had a search for lower electronic states. rev-vdW-DF2's also tested for a magnet, and the other methods have spin only where it found one. Wavenumbers are with the slab held still, so by the reduced mass the stretch of a bond to one of its atoms is too low, by up to about half where that atom is much the lighter. Reactants and products are each at their lowest found, and apart, from runs that aren't among those timed here. Atoms count as bonded within 1.22 times the sum of their covalent radii plus 0.1 Å, and hollows of different stacking aren't told apart.", "search": "The learned potential PET-MAD began 18 scans and 40 guesses with the bonds half made, and refined the lowest, which it also tried at 24 other places. Another learned potential climbed from 32 copies of the lowest tops. DFT tried 4 of the lowest paths, and a lower one may exist. Moves between sites and conformers are taken to be faster than the step. One calculator jumped between all these structures, which is the likely cause of any warning on its trajectory's energy.", "known_errors": ["Against 15 barriers of small molecules on Ru, Rh, Ir and NiAl, derived from measurements (three are those of functionals that match molecular beams, one of them RPBE), the mean absolute error was 0.41 eV (46% of the mean size) in rev-vdW-DF2, 0.50 (55%) in r²SCAN+rVV10, 0.35 (39%) in optB88-vdW and 0.16 (18%) in RPBE. On average rev-vdW-DF2 put the 7 from the gas 0.56 eV (77%) too low, the 5 splittings on the surface 0.29 eV (31%) too low and the 3 recombinations 0.28 eV (22%) too high. In rev-vdW-DF2, 29 differences between them of over 0.2 eV (0.87 on average) were 58% off, and 86% had the right sign. So rev-vdW-DF2 missed our pass mark (0.2 eV and 25%, with differences under 50% off and 85% right in sign). RPBE met it. Trends between faces are barely tested. No measured case had a halogen, a precursor or a large ligand, or was on Mo or a silicide.", "A random 162 steps were searched again on PET-MAD alone, about three times as hard and from another seed. In rev-vdW-DF2 its top was over 0.1 eV lower (about 14% of a typical barrier) in 24, and that much higher in 11. Only 10 of the lower ones were converged saddles that lead to the products, and those were at most 0.5 eV lower.", "As a test of the program alone, VASP made r²SCAN+rVV10 single points on the same structures for 1099 steps of smaller fragments without spin. Its barriers differed from our DFT code's by a mean 0.004 eV (0.6% of their mean size), and by at most 0.03."], "outcome": "The top is a saddle that was converged on DFT's forces, with a negative curvature along its mode. DFT relaxations from its two sides gave the structures before and after it. Those could stop at 0.05 eV/Å, so either may be a shelf and no true minimum.", "top_above_the_reactants_eV": {"rev-vdW-DF2": 1.43, "r²SCAN+rVV10": 1.52, "optB88-vdW": 1.46, "RPBE": 1.47, "range": "0.09 eV, 6% of their mean size (0.09 eV without RPBE)"}, "reaction_energy_eV": {"rev-vdW-DF2": 0.6, "r²SCAN+rVV10": 0.6, "optB88-vdW": 0.53, "RPBE": 0.51, "range": "0.09 eV, 16% of their mean size (0.07 eV without RPBE)", "signs": "agree"}, "rates": {"about": "By transition-state theory, at kT/h over the highest in free energy of the top and the two sides, with no tunnelling, diffusion or count of equivalent paths. Where two fragments meet, a constant is per site, and is to be multiplied by both coverages. The adsorbate's atoms vibrate harmonically on a rigid slab, with imaginary modes and those under 50 cm⁻¹ raised to that, which understates the entropy of what is loosely bound.", "°C": [200, 300, 400], "forward": {"rev-vdW-DF2_zero_point_change_to_the_top_eV": -0.2, "rev-vdW-DF2_prefactor_over_the_top_at_300_°C_per_s": "5.5e+12", "log10_rate_constant_per_s": {"rev-vdW-DF2": [-0.4, 1.9, 3.6], "r²SCAN+rVV10": [-1.4, 1.1, 2.9], "optB88-vdW": [-0.7, 1.7, 3.4], "RPBE": [-0.8, 1.6, 3.3], "range": [1.0, 0.8, 0.7], "range_without_RPBE": [1.0, 0.8, 0.7]}}, "backward": {"rev-vdW-DF2_zero_point_change_to_the_top_eV": -0.06, "rev-vdW-DF2_prefactor_over_the_top_at_300_°C_per_s": "3.4e+12", "log10_rate_constant_per_s": {"rev-vdW-DF2": [4.3, 5.7, 6.8], "r²SCAN+rVV10": [3.3, 5.0, 6.1], "optB88-vdW": [3.2, 4.9, 6.0], "RPBE": [3.0, 4.6, 5.8], "range": [1.3, 1.1, 1.0], "range_without_RPBE": [1.1, 0.8, 0.8]}}}, "in_rev-vdW-DF2": {"apart": {"CHNH*": "C to 1 Rh; N to 1 Si", "HCN*": "C to 1 Rh and 1 Si; N to 1 Si", "H*": "H to 1 Si"}, "along_the_path": {"before": {"eV_against_the_top_on_the_structures_mesh": -1.38, "parting_N3–H4_Å": 1.03, "bonded": "C to 1 Rh and 1 Si; N to 1 Si"}, "top": {"eV_against_the_top_on_the_structures_mesh": 0.0, "parting_N3–H4_Å": 1.48, "bonded": "C to 1 Rh and 1 Si; N to 1 Rh and 1 Si; H to 1 Rh"}, "after": {"eV_against_the_top_on_the_structures_mesh": -0.63, "parting_N3–H4_Å": 3.36, "bonded": "C to 1 Rh and 1 Si; N to 1 Rh and 1 Si; H to 2 Rh"}}, "at_the_top": {"bonds_to_the_slab_Å": {"C1–Si(s)": [1.98], "C1–Rh(s)": [2.19], "N3–Si(s)": [1.82], "N3–Rh(s)": [2.39], "H4–Rh(s)": [1.85]}, "own_bonds_Å": {"C1–H2": 1.1, "C1–N3": 1.36}, "bader_charge_e": -1.27, "bader_charges_e": {"C1": -0.18, "H2": 0.07, "N3": -1.31, "H4": 0.15}, "work_function_eV": {"clean": 4.84, "with_it": 4.86}, "d_band_centre_of_the_bonded_atoms_when_clean_eV": -2.06, "largest_move_of_a_slab_atom_Å": 0.37, "wavenumbers_cm-1": "1226i 245 323 432 462 577 793 835 1095 1143 1193 2996", "structure_Å": "C1 0.00 0.00 1.37; H2 0.91 -0.30 1.92; N3 -1.05 -0.86 1.44; H4 -1.03 -2.23 0.90; Rh(s) -0.06 -0.62 -0.73; Si(s) 0.01 1.64 0.27; Si(s) -2.39 -0.65 0.22; Rh(s) -1.70 -3.00 -0.64"}}, "run_times": ["a search for a fragment's poses with the learned potential PET-MAD (100 atoms): 139 s on 16 vCPUs (AMD EPYC).", "a search for a step's saddles with the learned potential PET-MAD (100 atoms): 848 s on 16 vCPUs (AMD EPYC).", "rev-vdW-DF2 search for a saddle and its ends in our DFT code, with the learned potential PET-MAD choosing the steps, 2 runs (100 atoms): 767 to 2,342 s each on 16 vCPUs (Intel Xeon).", "rev-vdW-DF2 relaxation of a slab in our DFT code (96 atoms): 34 s on 16 vCPUs (AMD EPYC).", "rev-vdW-DF2 single point on a slab in our DFT code, with a search for lower electronic states, 3 runs (96 to 100 atoms): 20 to 422 s each on 16 vCPUs (AMD EPYC, Intel Xeon).", "r²SCAN+rVV10 single point on a slab in our DFT code, with a search for lower electronic states, 2 runs (96 to 100 atoms): 98 to 201 s each on 16 vCPUs (AMD EPYC, Intel Xeon).", "optB88-vdW single point on a slab in our DFT code, with a search for lower electronic states, 2 runs (96 to 100 atoms): 34 to 92 s each on 16 vCPUs (AMD EPYC, Intel Xeon).", "RPBE single point on a slab in our DFT code, with a search for lower electronic states, 2 runs (96 to 100 atoms): 19 to 27 s each on 16 vCPUs (AMD EPYC).", "searches for saddles and their ends with a learned potential, and not DFT (100 atoms): 25 s on one shared H100.", "rev-vdW-DF2 force constants of an adsorbate by finite differences in our DFT code (100 atoms): 686 s on 16 vCPUs (Intel Xeon)."]}